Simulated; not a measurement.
{"formula": "Zn2(TeO3)Cl2", "space_group": "Pccn", "property": "electric field gradients and quadrupole couplings", "method": {"name": "r²SCAN+rVV10", "program": "dft", "known_error": "In our tests on 74 crystals, 83 quadrupole couplings of various elements lay typically 10% from the measured ones, and within 25% four times in five, though small ones can be far off."}, "notes": ["The gradients are for atoms at rest. Vzz is the tensor's principal value of largest size. A coupling is the size of eQVzz/h, for the isotope's tabulated quadrupole moment Q (Stone, IAEA, INDC(NDS)-0833, 2021). A site's number counts its element's sites in the structure's order.", "Spin–orbit coupling is left out, which can move the gradients at and beside Te. In our tests it moved some heavy elements' by next to nothing, and Bi's in Bi₂Se₃ by over half.", "The remaining notes are on the crystal's structure and ground state.", "The gap in r²SCAN+rVV10 is typically 20 to 30% too narrow, by our tests."], "caution": "Some of these results are doubtful; see the notes after them.", "structure": {"cell": {"a": 10.393, "b": 15.364, "c": 7.58}, "sites": [["Zn", "8e", 0.0057, 0.1112, 0.1603], ["Zn", "8e", 0.2385, 0.026, 0.3972], ["Te", "8e", 0.0266, 0.0993, 0.7051], ["Cl", "8e", 0.0873, 0.2124, 0.337], ["Cl", "8e", 0.2046, 0.6239, 0.4234], ["O", "8e", 0.0576, 0.0109, 0.309], ["O", "8e", 0.085, 0.0824, 0.9375], ["O", "8e", 0.1903, 0.058, 0.6422]], "relaxed_in": "r²SCAN+rVV10", "starting_structure": "a measured one from the Crystallography Open Database"}, "values": {"sites": {"Zn1": {"Vzz_1e21_V_per_m2": -4.26, "asymmetry": 0.52, "isotope": "67Zn", "quadrupole_coupling_size_MHz": 12.6, "highest_NQR_line_MHz": 3.6}, "Zn2": {"Vzz_1e21_V_per_m2": 6.77, "asymmetry": 0.15, "isotope": "67Zn", "quadrupole_coupling_size_MHz": 20.0, "highest_NQR_line_MHz": 5.97}, "Te": {"Vzz_1e21_V_per_m2": -47.1, "asymmetry": 0.11}, "Cl1": {"Vzz_1e21_V_per_m2": 9.27, "asymmetry": 0.58, "Vzz_axis": "towards a neighbouring Zn", "isotope": "35Cl", "quadrupole_coupling_size_MHz": 18.3, "highest_NQR_line_MHz": 9.64}, "Cl2": {"Vzz_1e21_V_per_m2": -8.98, "asymmetry": 0.74, "Vzz_axis": "at 89° to its shortest bond (to Zn)", "isotope": "35Cl", "quadrupole_coupling_size_MHz": 17.7, "highest_NQR_line_MHz": 9.63}, "O1": {"Vzz_1e21_V_per_m2": 9.1, "asymmetry": 0.73, "isotope": "17O", "quadrupole_coupling_size_MHz": 5.63, "highest_NQR_line_MHz": 1.56}, "O2": {"Vzz_1e21_V_per_m2": 10.4, "asymmetry": 0.84, "isotope": "17O", "quadrupole_coupling_size_MHz": 6.46, "highest_NQR_line_MHz": 1.75}, "O3": {"Vzz_1e21_V_per_m2": 10.6, "asymmetry": 0.74, "isotope": "17O", "quadrupole_coupling_size_MHz": 6.55, "highest_NQR_line_MHz": 1.81}}}, "ground_state": {"method": "r²SCAN+rVV10", "program": "dft", "energy_above_hull_meV_per_atom": 0, "magnetic_order": "none"}, "notes_on_the_results": {"notes": ["By Löwdin's projections, Cl1's p orbital along the axis of Vzz holds 1.80 electrons, and the two across it 1.93 each on average; Cl2's p orbital along the axis of Vzz holds 1.97 electrons, and the two across it 1.85 each on average. These counts move charge from anions to cations, so they compare only between sites with like neighbours, and to about 0.03 electron. In our tests an imbalance of under 0.2 electron followed the gradient poorly.", "Where the asymmetry is near 1, Vzz's sign and axis say little."]}, "run_times": {"this_property": ["r²SCAN+rVV10 single point with electric field gradients (64 atoms, 36 k-points): 78 s on 16 vCPUs (Intel Xeon).", "r²SCAN+rVV10 single point (64 atoms, 36 k-points): 99 s on 16 vCPUs (Intel Xeon).", "Together these used 47 vCPU-minutes."]}}